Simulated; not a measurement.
{"formula": "CrNbO4", "space_group": "Pbcn", "property": "electric field gradients and quadrupole couplings", "method": {"name": "r²SCAN+U (U = 1 eV on Cr)", "program": "dft", "known_error": "In our tests on 74 crystals, none a known magnet or with a U, 83 quadrupole couplings lay typically 10% from the measured ones, but small ones can be far off, and in four salts with nearly degenerate d orbitals Fe's Mössbauer splittings were mostly 1.6 to 3 times too large."}, "notes": ["The gradients are for atoms at rest. Vzz is the tensor's principal value of largest size. A coupling is the size of eQVzz/h, for the isotope's tabulated quadrupole moment Q (Stone, IAEA, INDC(NDS)-0833, 2021). A site's number counts its element's sites in the structure's order.", "The gradients are those of the magnetic state, whose order, uneven filling of the orbitals or slight distortion can give a site a gradient or an asymmetry that the structure's symmetry forbids. Where it makes a site's atoms differ, the largest is given. An NQR line leaves out the hyperfine field of that order, which would split it.", "The remaining notes are on the crystal's structure and ground state.", "In our tests on oxides, the gap in r²SCAN with a U missed measured ones by 0.5 eV on average, and was about as often too wide as too narrow.", "r²SCAN+U can choose the wrong magnetic order, or give one to a crystal that really has none."], "caution": "Some of these results are doubtful; see the notes after them.", "structure": {"cell": {"a": 4.659, "b": 5.579, "c": 9.946}, "sites": [["Cr", "4a", 0, 0, 0], ["Nb", "4c", 0, 0.3449, 0.25], ["O", "8d", 0.2172, 0.2689, 0.0867], ["O", "8d", 0.2232, 0.0394, 0.3338]], "relaxed_in": "r²SCAN+U (U = 1 eV on Cr)", "starting_structure": "a calculated one from the Alexandria database"}, "values": {"sites": {"Cr": {"Vzz_1e21_V_per_m2": 1.74, "asymmetry": 0.92, "isotope": "53Cr", "quadrupole_coupling_size_MHz": 6.3, "highest_NQR_line_MHz": 3.57}, "Nb": {"Vzz_1e21_V_per_m2": 11.6, "asymmetry": 0.31, "Vzz_axis": "along b", "isotope": "93Nb", "quadrupole_coupling_size_MHz": 90.0, "highest_NQR_line_MHz": 14.9}, "O1": {"Vzz_1e21_V_per_m2": -5.04, "asymmetry": 0.75, "isotope": "17O", "quadrupole_coupling_size_MHz": 3.12, "highest_NQR_line_MHz": 0.859}, "O2": {"Vzz_1e21_V_per_m2": -3.26, "asymmetry": 0.11, "isotope": "17O", "quadrupole_coupling_size_MHz": 2.02, "highest_NQR_line_MHz": 0.603}}}, "ground_state": {"method": "r²SCAN+U", "program": "dft", "energy_above_hull_meV_per_atom": 0, "magnetic_order": "ferromagnetic"}, "notes_on_the_results": {"notes": ["By Löwdin's projections, Nb's d orbitals hold 3.01 electrons, and dxy + dx²−y² − (dxz + dyz)/2 − dz² is +0.10, with z along the axis of Vzz. These counts move charge from anions to cations, so they compare only between sites with like neighbours, and to about 0.03 electron. A positive imbalance makes Vzz more positive, but uneven p orbitals, which aren't counted, often outweigh it.", "Where the asymmetry is near 1, Vzz's sign and axis say little."]}, "run_times": {"this_property": ["r²SCAN+U single point with electric field gradients (24 atoms, 168 k-points, spin-polarised): 27 s on 16 vCPUs (AMD EPYC).", "r²SCAN+U single point (24 atoms, 168 k-points, spin-polarised): 32 s on 16 vCPUs (AMD EPYC).", "Together these used 16 vCPU-minutes."]}}